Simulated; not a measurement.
{"formula": "AcUPu2O8", "space_group": "Pmmm", "property": "magnetic ground state among collinear orders", "method": {"name": "r²SCAN", "program": "dft", "known_error": "On compounds of Ce, Yb and the actinides in our tests, it told rightly whether a magnet has a net moment or is an antiferromagnet in 29 of 41, and gave moments to 30 of 43 that have no magnetic order."}, "notes": ["The moments are spins alone, and a site's is that within a sphere whose radius is about 0.4 of its atom's shortest bond.", "A label such as O2 counts that element's sites, in the structure's order.", "The values with spin–orbit coupling rest on a further run, with no atom moved and the spins started along c. All the others leave it out. A small change in an actinide's spin doesn't show that the coupling matters little.", "The polarisation is averaged over about 0.1 eV.", "A partly filled 5f shell has several states in r²SCAN, and a calculation can end in one that is up to 0.1 eV per atom above the lowest, with another gap and another ranking of the magnetic orders.", "The moments on uranium and plutonium are the spins alone, without the orbital moment, which opposes the spin and is usually as large or larger. The real moments on uranium and plutonium, and their order, may be quite different, or they may vanish.", "r²SCAN can give a metal moments that are too large, or that the real one lacks, and can choose the wrong order."], "caution": "Some of these results are doubtful; see the notes after them.", "structure": {"cell": {"a": 4.009, "b": 5.487, "c": 7.613}, "sites": [["Ac", "1a", 0, 0, 0], ["U", "1c", 0, 0, 0.5], ["Pu", "2t", 0.5, 0.5, 0.2551], ["O", "2o", 0.5, 0.274, 0], ["O", "2p", 0.5, 0.238, 0.5], ["O", "4u", 0, 0.2524, 0.28]], "relaxed_in": "r²SCAN", "starting_structure": "a calculated one from the Alexandria database"}, "values": {"magnetic_order": "ferromagnetic", "kind_of_order_is_decided_in_this_method": false, "net_moment_μB_per_formula_unit": 9.0, "magnetisation_T": 0.63, "site_moments_μB": {"U": 0.76, "Pu": 3.73, "O2": -0.04, "O3": -0.04}, "spin_polarisation_at_fermi_level_percent": 100, "whole_band_gap_of_the_insulating_spin_eV": 2.76, "with_spin_orbit": {"sizes_of_spin_moments_μB": {"U": 0.7, "Pu": 3.55}, "net_spin_moment_μB_per_formula_unit": 8.63}, "without_it_on_the_same_k_points": {"sizes_of_spin_moments_μB": {"U": 0.76, "Pu": 3.73}, "net_spin_moment_μB_per_formula_unit": 9.0}, "list_of_orders_from_another_structure_or_filling": [{"order": "spins opposed in none of the Pu–Pu pairs at 3.73 Å, half of the Pu–U pairs at 3.87 Å and none of the Pu–Pu pairs at 3.89 Å", "energy_meV_per_magnetic_atom": -30}, {"order": "spins opposed in none of the Pu–Pu pairs at 3.73 Å, half of the Pu–U pairs at 3.87 Å and all of the Pu–Pu pairs at 3.89 Å", "energy_meV_per_magnetic_atom": -27}, {"order": "spins opposed in all of the Pu–Pu pairs at 3.73 Å, half of the Pu–U pairs at 3.87 Å and none of the Pu–Pu pairs at 3.89 Å", "energy_meV_per_magnetic_atom": -27}, {"order": "parallel spins", "energy_meV_per_magnetic_atom": 0}]}, "ground_state": {"method": "r²SCAN", "program": "dft", "energy_above_hull_meV_per_atom": 59}, "notes_on_the_results": {"notes": ["By their coarse meshes of k-points, the list's energies can be several meV off.", "The magnetic order is undecided, since an order that lay near or below parallel spins in rougher runs has no final run on this structure. The values are for the lowest that has one.", "This is the lowest state found from 18 collinear starts. The list's distances and energies, per U or Pu atom, are from rougher runs with fewer k-points, on the structure to which parallel spins first relaxed. With the two compared states relaxed and with the full k-points, the best other state (spins opposed in all of the Pu–Pu pairs at 3.73 Å, half of Pu–U at 3.87 Å and all of Pu–Pu at 3.89 Å) lies 13.2 meV per U or Pu atom higher. The list leaves out further states, from −26 up.", "Parallel spins gain 56 meV per U or Pu atom by a distortion that changes the crystal's symmetry, to which an opposed order led. Much of that gain may come from another filling of the f orbitals, and not from the atoms' moves.", "A distortion to a lower symmetry strains the crystal by up to 0.4% and shifts atoms by up to 0.02 Å, which is averaged out in the structure that is given. Before that averaging, Pu has 8 O at 2.30 to 2.45 Å.", "Another order, which lay 26 meV per U or Pu atom below parallel spins in the rougher runs, has no final run on this state's structure. So their lead may be smaller.", "The list is from before parallel spins gained 56 meV per U or Pu atom, so its differences hold much of that gain, and aren't couplings of the spins.", "The ground state's Fermi level lies about 0.7 eV above a gap of about 0.3 eV, with 1 electron between them for every 12 atoms. It is a half-metal, with its gap in the minority spin. r²SCAN puts the filled 5f levels of uranium and plutonium too high and the empty ones too low, which can close a gap, and then makes its magnetic order and spin polarisation unreliable. Such salts are usually insulators, so the real crystal may well have a gap."]}}